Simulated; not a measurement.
{"formula": "PaBr3", "space_group": "P-1", "property": "refractive index and optical absorption", "method": {"name": "r²SCAN+rVV10 by independent particles, moved to HSE06's gap, without excitons, local fields, phonons or spin–orbit coupling", "program": "dft", "known_error": "We have no test on magnets, and in our tests on 54 other crystals with direct gaps over 1.2 eV, it missed the refractive index measured below the gap by 3% on average."}, "notes": ["Spin–orbit coupling, which is left out, splits a partly filled f shell, and may change the gap and this spectrum markedly.", "The onsets share the error of HSE06's gap. We have no test on such magnets, and in our tests on four magnetic dioxides of actinides HSE06 missed the measured gap by 0.3 eV on average.", "Coordinates of k are in the reciprocal axes of the conventional cell.", "The remaining notes are on the crystal's structure and ground state.", "Few compounds of Pa have been made, so a missing competing phase is likelier than usual.", "A partly filled 5f shell has several states in r²SCAN, and a calculation can end in one that is up to 0.1 eV per atom above the lowest, with another gap and another ranking of the magnetic orders. An order of the 5f electrons can distort a crystal far more here than it really does: in our tests it strained a cubic one by 3.5%.", "r²SCAN puts the filled 5f levels of protactinium too high and the empty ones too low, so the real gap may be much wider than r²SCAN's, as it was by 1.5 to 2 eV in our tests of three dioxides.", "With spin–orbit coupling a gap in r²SCAN+rVV10 is usually too narrow, so it needn't be nearer the real one than the gap without.", "r²SCAN+rVV10 can choose the wrong magnetic order, or give one to a crystal that really has none."], "caution": "Some of these results are doubtful; see the notes after them.", "values": {"refractive_index_at_long_wavelengths": 2.28, "electronic_permittivity": 5.18, "refractive_index_at_589_nm": 1.98, "refractive_index_at_589_nm_by_polarisation": {"at 25° from b": 1.82, "at 53° from c": 1.83, "at 38° from c": 2.27}, "birefringence_at_long_wavelengths": 0.461, "birefringence_at_589_nm": 0.451, "abbe_number": null, "onset_of_direct_absorption_at_1_per_μm_eV": 1.09, "onset_above_band_gap_eV": 0.11, "onset_of_direct_absorption_at_10_per_μm_eV": 1.49, "direct_absorption_at_589_nm_per_μm": 9.7, "efficiency_of_an_ideal_solar_cell_0.5_μm_thick_by_direct_absorption_percent": 26.8}, "structure": {"cell": {"a": 6.695, "b": 6.96, "c": 7.063, "alpha": 100.45, "beta": 98.84, "gamma": 118.73}, "sites": [["Pa", "2i", 0.1814, 0.3622, 0.0015], ["Br", "2i", 0.0842, 0.9212, 0.7625], ["Br", "2i", 0.2633, 0.7683, 0.2706], ["Br", "2i", 0.4102, 0.5856, 0.7299]], "relaxed_in": "r²SCAN+rVV10", "starting_structure": "a calculated one from the Open Quantum Materials Database"}, "ground_state": {"method": "r²SCAN+rVV10", "program": "dft", "energy_above_hull_meV_per_atom": 84, "magnetic_order": "ferromagnetic", "kind_of_order_is_decided_in_this_method": false}, "notes_on_the_results": {"notes": ["Every transition is moved up by 0.68 eV, which makes the least direct gap 1.06 eV, as in HSE06. The band gap in HSE06 is 0.99 eV, and without phonons nothing is absorbed between the two.", "The transition across r²SCAN+rVV10's least direct gap, at the zone-boundary point k = (0, 0.5, −0.5), is weak: its Kane energy 2|p|²/m is 0.05 eV, as a mean over polarisations. The first transition at that point whose mean Kane energy is 1 eV or more lies 2.69 eV higher.", "Some polarisation reaches 1 per μm at 1.06 eV, and at 1.49 eV all of them do, a spread of 0.43 eV. The first polarisation lies at 11° from a and the last nearly perpendicular to the ab plane, 81° apart.", "Up to 8 eV, the mean ε₂, smoothed by 0.1 eV, has peaks of 3.2 at 1.6 eV, 1.5 at 3.7 eV, 1.4 at 4.2 eV and 4.1 at 5.8 eV.", "Light of 589 nm lies above the direct gap, so the index there is the real part of a complex one, which we haven't tested and which can change fast with the wavelength. The mean index doesn't rise from 656 nm to 486, where it is 2.27 and 1.84, so it has no Abbe number.", "Sunlight (AM1.5G) offers 49.0 mA/cm² above the band gap of 0.99 eV, of which a film 500 nm thick on a mirror, with no reflection at its front, absorbs 42.0 by direct transitions. With only the radiative loss of a perfect absorber with that gap, a film's efficiency would be 26.8%. That is as uncertain as the absorption near the edge.", "The shift exceeds the gap that it corrects, so the strength of the absorption near the edge is uncertain. Where that absorption is strong, the index is uncertain too, even at long wavelengths. In a magnet one shift for all transitions is crude, and those within an ion's own shell, which colour many such crystals, are missing. Local fields would lower the index and the absorption most for light polarised perpendicular to its layers. In our tests on four layered semiconductors, that index less the one within the layers was 0.2 to 0.6 too high, so a large birefringence may be half the real one, and a small one many times too small or of the wrong sign. With Pa, spin–orbit coupling could lower the edge by anything from almost nothing to about 1.2 eV, and no value from this spectrum is corrected for that. If p, d or f levels of Pa form a band edge, spin–orbit coupling mixes them, which can brighten a weak or forbidden transition, though not one that parity forbids, and can shrink the spread between polarisations. r²SCAN+rVV10 misplaces the f levels of Pa, so the transitions from or to them are unreliable.", "The remaining notes are on the crystal's structure and ground state.", "The crystal's relaxation began in space group C2/m with 8 atoms in the primitive cell, and didn't keep that symmetry.", "The crystal lies 84 meV per atom above another structure of this formula, one built by analogy with a form of NpBr₃, in space group Cmcm.", "The ground state's moments on protactinium are the spins alone, without the orbital moments that spin–orbit coupling brings. The real moments on protactinium, and their order, may be quite different, or they may vanish.", "The magnetic order is undecided, since an order that lay near or below parallel spins in rougher runs has no final run on this structure."]}, "run_times": {"this_property": ["HSE06 single point with band energies, 2 runs (8 atoms, 3×3×3 k-mesh, bands at 8 k-points, spin-polarised): 3.0 to 4.7 min each on 16 vCPUs (AMD EPYC).", "PBEsol+U single point, 2 runs (8 atoms, 12 k-points, spin-polarised): 7 to 9 s each on 4 vCPUs (AMD EPYC).", "PBEsol+U search for the lowest filling of the orbitals (8 atoms, 12 k-points, spin-polarised, light settings): 8 s on 4 vCPUs (AMD EPYC).", "r²SCAN+rVV10 single point with independent-particle optics, 2 runs (8 atoms, 180 k-points, spin-polarised): 79 s (1 k-point for the optics, 36 empty bands) and 6.8 min (72 empty bands, k·p interpolation between the k-points) on 16 vCPUs (AMD EPYC).", "Together these used 4.2 vCPU-hours."]}}